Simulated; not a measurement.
{"formula": "K2ZnSb(SH)S3", "space_group": "P-1", "property": "Seebeck coefficient against doping and temperature", "of": {"carriers": "holes"}, "method": {"name": "Boltzmann equation at a constant relaxation time, on HSE06's bands with spin–orbit coupling, as our own script fitted them to its levels and r²SCAN's", "program": "The DFT code and BoltzTraP2 26.3.1", "known_error": "In our only tests with gaps over 1 eV in r²SCAN, on three oxides and TiCoSb, whose gaps reach 2.2 eV, it fell short of all 14 measured coefficients, typically by a third."}, "notes": ["BoltzTraP2 interpolated the bands from 490 k-points that symmetry leaves distinct, and misses further points near the edges by about 2 meV.", "Each mass is that of one parabolic band with as many holes and the same conductivity or Seebeck coefficient.", "The values without an axis are for grains of all orientations side by side. In so low a symmetry the axes are the conductivity's principal ones, which are found anew at each doping and temperature.", "While one sign of carrier conducts, the coefficient depends on how the relaxation time changes with energy, and not on its length. The second set of values has scattering in proportion to the density of states, which in doped crystals missed measurements by more, nearly always falling short, and sometimes had the wrong sign.", "The highest power factor is sought among the dopings of 10¹⁷ to 10²¹ per cm³ that give the coefficient the carriers' own sign, and leave the Fermi level within 0.5 eV of the gap.", "Doping only moves the Fermi level in the static crystal's bands, which is crude at 10²¹ per cm³. Phonon drag and polarons are left out, and whether the crystal can be so doped or so heated isn't calculated.", "The remaining notes are on the crystal's structure and ground state.", "The gap in r²SCAN is typically 20 to 30% too narrow, by our tests."], "values": {"net_doping_per_cm3": [1e+18, 1e+19, 1e+20, 1e+21], "seebeck_coefficient_microvolt_per_K": {"300 K": [642, 444, 249, 79], "600 K": [716, 518, 320, 129], "900 K": [757, 559, 361, 167]}, "seebeck_coefficient_with_scattering_by_density_of_states_microvolt_per_K": {"300 K": [584, 386, 191, 30], "600 K": [670, 472, 275, 92], "900 K": [719, 521, 323, 133]}, "seebeck_coefficient_by_axis_microvolt_per_K": {"best conducting": {"300 K": [641, 442, 246, 72], "600 K": [707, 509, 311, 116], "900 K": [742, 543, 345, 146]}, "second": {"300 K": [663, 466, 275, 113], "600 K": [755, 557, 360, 170], "900 K": [808, 610, 412, 221]}, "third": {"300 K": [626, 428, 235, 94], "600 K": [732, 534, 338, 159], "900 K": [786, 587, 390, 200]}}, "conductivity_over_relaxation_time_1e18_per_ohm_m_s": {"300 K": [0.017, 0.17, 1.6, 11], "600 K": [0.01, 0.1, 1.0, 7.8], "900 K": [0.0073, 0.073, 0.71, 6.0]}, "conductivity_over_relaxation_time_by_axis_1e18_per_ohm_m_s": {"best conducting": {"300 K": [0.041, 0.41, 3.9, 26], "600 K": [0.024, 0.24, 2.3, 18], "900 K": [0.016, 0.16, 1.6, 13]}, "second": {"300 K": [0.0059, 0.059, 0.57, 5.0], "600 K": [0.0046, 0.046, 0.46, 4.1], "900 K": [0.0041, 0.041, 0.4, 3.8]}, "third": {"300 K": [0.0036, 0.036, 0.33, 2.0], "600 K": [0.0022, 0.022, 0.21, 1.8], "900 K": [0.0017, 0.017, 0.17, 1.5]}}, "fermi_level_below_the_valence_band_top_eV": {"300 K": [-0.13, -0.07, -0.01, 0.08], "600 K": [-0.33, -0.21, -0.09, 0.05], "900 K": [-0.55, -0.37, -0.19, 0.01]}, "conductivity_mass_in_electron_masses": {"300 K": [1.7, 1.7, 1.8, 2.6], "600 K": [2.7, 2.7, 2.8, 3.6], "900 K": [3.9, 3.9, 3.9, 4.7]}, "seebeck_mass_in_electron_masses": {"300 K": [3.2, 3.2, 3.1, 2.8], "600 K": [2.8, 2.8, 2.8, 2.5], "900 K": [2.6, 2.6, 2.6, 2.4]}, "highest_power_factor_over_relaxation_time_1e10_W_per_m_K2_s": {"300 K": 12, "600 K": 15, "900 K": 17}, "doping_at_that_power_factor_per_cm3": {"300 K": 3e+20, "600 K": 5e+20, "900 K": 7e+20}, "seebeck_coefficient_at_that_power_factor_microvolt_per_K": {"300 K": 175, "600 K": 188, "900 K": 192}, "gap_of_these_bands_eV": 3.65}, "structure": {"cell": {"a": 7.101, "b": 7.383, "c": 8.703, "alpha": 78.2, "beta": 89.04, "gamma": 86.51}, "sites": [["K", "2i", 0.205, 0.154, 0.0563], ["K", "2i", 0.268, 0.8866, 0.5828], ["Zn", "2i", 0.2617, 0.6241, 0.2147], ["Sb", "2i", 0.2523, 0.395, 0.6188], ["H", "2i", 0.4009, 0.6319, 0.9069], ["S", "2i", 0.0062, 0.8049, 0.2948], ["S", "2i", 0.2192, 0.6129, 0.9501], ["S", "2i", 0.3041, 0.3216, 0.3589], ["S", "2i", 0.4956, 0.1804, 0.7573]], "relaxed_in": "r²SCAN", "starting_structure": "a calculated one from the Open Quantum Materials Database"}, "ground_state": {"method": "r²SCAN", "program": "dft", "energy_above_hull_meV_per_atom": 0, "magnetic_order": "none"}, "notes_on_the_results": {"notes": ["The bands are r²SCAN's, corrected by a fit to HSE06's own levels at 49 k-points. Near the edges the fit misses a point that is left out of it by about 12 meV, on average.", "The bands have a gap of 3.65 eV, against a gap of 3.11 eV in r²SCAN with spin–orbit coupling.", "Within 0.3 eV of their top, the valence bands have maxima at the zone-boundary point k = (0, 0, 0.5) (one valley) and at the zone-boundary point k = (0, 0, 0.5) (one valley, 0.11 eV lower). Here k is in the reciprocal axes of the conventional cell. Near the valence band's top the fit misses one of HSE06's own levels by 30 meV, so a valley there may be only the fit's, and the holes' masses and coefficients may be well off. Valleys with a barrier of under 15 meV between them count as one."]}, "run_times": {"this_property": ["r²SCAN+SOC single point with band energies, 9 runs (18 atoms, 24 k-points): from 21 s (bands at 7 k-points) to 2.4 min (bands at 89 k-points) on 16 vCPUs, summing to 12 min.", "Gaussian-process model of a hybrid's correction to the bands, 4 runs: 2 to 6 s each on 4 vCPUs (AMD EPYC), summing to 14 s.", "HSE06+SOC single point with band energies, 4 runs (18 atoms, 12 k-points, light settings): from 1.7 min to 2.2 min (both of those: bands at 12 k-points) on 32 vCPUs (Intel Xeon), summing to 7.8 min.", "BoltzTraP2, band interpolation and Boltzmann transport (18 atoms, 16 bands, 490 irreducible k-points): 7 s on 4 vCPUs (AMD EPYC).", "BoltzTraP2, band interpolation and search for valleys (18 atoms, 16 bands, 490 irreducible k-points): 4 s on 4 vCPUs (AMD EPYC).", "Together these used 7.5 vCPU-hours."]}}